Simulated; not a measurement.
{"fragment": "CHCHCCHCC", "formula": "C6H3", "face": "Ir(100)", "about": "Part of a network of reactions for the thermal atomic layer deposition of Ir on itself. The slab was cut from the crystal at rev-vdW-DF2's lattice (a = 3.859 Å), and is 7.7 Å thick, with its lowest 60% of atoms held. In rev-vdW-DF2 its surface energy is 22% above that of the lowest face that was tried, (111). In rev-vdW-DF2's tests of this slab with Cl, CO and an adatom, a finer k-mesh than the energies' moved an energy of adsorption by up to 0.009 eV (0.5%), a wider cell (where the site was the same) by 0.02 eV (0.9%), and more held layers by 0.06 eV (3.3%), where the percentages are of those energies' mean size. This face is as it was cut. A real clean Ir(100) takes on a denser, nearly hexagonal top layer, which many adsorbates undo, and which wasn't calculated.", "method": "Plane-wave PAW DFT. rev-vdW-DF2 made the structures and vibrations, from starts that learned potentials proposed, and r²SCAN+rVV10, optB88-vdW and RPBE are single points on those structures. optB88-vdW is close kin to rev-vdW-DF2, so their agreement shows little, and RPBE has no dispersion, so it binds large fragments too weakly. A star marks what is adsorbed. Each fragment is alone in its cell on a clean face, where a film that grows is crowded and rough. Energies are electronic, with no zero-point energy unless they say so. The slab is Ir80, with its lowest 48 atoms held, in a cell of 1.19 nm² by 25 Å, with a dipole correction. Its k-mesh is 2×2 shifted for structures and 3×3 shifted for energies, which are extrapolated from a Gaussian smearing of 0.2 eV. Each energy had a search for lower electronic states. rev-vdW-DF2's also tested for a magnet, and the other methods have spin only where it found one. Free molecules and solids were relaxed in rev-vdW-DF2 too, in cells and meshes of their own, and each method has one cutoff for them and the slab. Atoms count as bonded within 1.22 times the sum of their covalent radii plus 0.1 Å, and hollows of different stacking aren't told apart. Wavenumbers are with the slab held still, so by the reduced mass the stretch of a bond to one of its atoms is too low, by up to about half where that atom is much the lighter.", "search": "The learned potential PET-MAD relaxed 112 starts, which were made by docking it at random sites. It then tried 96 changes to the lowest. Another learned potential relaxed 144 more starts. DFT relaxed 4 of the proposed structures.", "known_errors": ["Against 9 binding energies of H, O and small molecules on Ru, Rh and Ir, derived from measurements, the mean absolute error was 0.33 eV (29% of the mean size) in rev-vdW-DF2, 0.49 (43%) in r²SCAN+rVV10, 0.33 (29%) in optB88-vdW and 0.29 (25%) in RPBE. In rev-vdW-DF2, all of them were too strong. RPBE's error is mostly that of NH₃ and two alkanes, which it binds too weakly or not at all. In rev-vdW-DF2, 7 differences between them of over 0.2 eV (0.61 on average) were 25% off, and 100% had the right sign. So rev-vdW-DF2 missed our pass mark (0.2 eV and 25%, with differences under 50% off and 85% right in sign). Trends between faces are barely tested. No measured case had a halogen, a precursor or a large ligand, or was on Mo or a compound.", "A random 75 early fragments were searched again, about three times as hard and from another seed. In rev-vdW-DF2 that found a state over 0.1 eV lower (3% of a mean formation energy) in 6 of them, by at most 0.8 eV. The larger ones among them had had about 50 to 65 starts on PET-MAD, where later ones have 112."], "first_starts_that_became_something_else_on_PET-MAD": {"CCHCCHCC* + H*": 5, "CHCCCHCC* + H*": 4, "cyclo[C(C)CHCCHCH]*": 3, "cyclo[CCH(CC)CHCH]*": 2, "others": 4}, "formation_energy_eV": {"reaction": "6 CH4(g) → CHCHCCHCC* + 10.5 H2(g)", "rev-vdW-DF2": 5.25, "r²SCAN+rVV10": 5.75, "optB88-vdW": 5.51, "RPBE": 7.42, "range": "2.17 eV, 36% of their mean size (0.50 eV without RPBE)", "signs": "agree"}, "in_rev-vdW-DF2": {"bonded": "C to 4 Ir; C to 2 Ir (×3); C to 1 Ir (×2)", "bonds_to_the_slab_Å": {"C1–Ir(s)": [2.05, 2.08, 2.43, 2.47], "C2–Ir(s)": [2.01, 2.16], "C3–Ir(s)": [2.34], "C5–Ir(s)": [2.06, 2.14], "C6–Ir(s)": [2.31], "C8–Ir(s)": [2.1, 2.13]}, "own_bonds_Å": {"C1–C2": 1.43, "C2–C3": 1.44, "C3–H4": 1.1, "C3–C5": 1.5, "C5–C6": 1.44, "C6–H7": 1.1, "C6–C8": 1.47, "C8–H9": 1.1}, "bader_charge_e": -0.91, "bader_charges_e": {"C1": -0.29, "C2": -0.27, "C3": -0.02, "H4": 0.08, "C5": -0.21, "C6": -0.06, "H7": 0.05, "C8": -0.24, "H9": 0.06}, "work_function_eV": {"clean": 5.81, "with_it": 5.12}, "d_band_centre_of_the_bonded_atoms_when_clean_eV": -2.02, "largest_move_of_a_slab_atom_Å": 0.15, "wavenumbers_cm-1": "175 274 303 351 363 370 416 474 480 518 538 572 643 751 820 871 904 987 1049 1150 1165 1245 1336 1344 2976 2990 3023", "poses_and_their_eV_above_it_on_the_structures_mesh": [["C to 4 Ir; C to 2 Ir (×3); C to 1 Ir (×2)", 0.0], ["C to 4 Ir; C to 2 Ir (×3); C to 1 Ir (×2)", 0.13], ["C to 2 Ir (×4); C to 1 Ir (×2)", 0.27]], "structure_Å": "C1 0.00 0.00 1.18; C2 -0.17 -1.38 1.49; C3 0.48 -2.57 1.97; H4 1.17 -2.54 2.82; C5 -0.04 -3.91 1.53; C6 0.52 -5.14 2.01; H7 1.23 -5.11 2.86; C8 0.05 -6.48 1.63; H9 0.08 -7.23 2.44; Ir(s) -1.51 -1.56 0.00; Ir(s) -1.36 1.14 0.10; Ir(s) 1.46 -1.60 0.08; Ir(s) 1.35 1.12 0.11; Ir(s) -1.44 -4.22 0.05; Ir(s) 1.46 -4.31 0.07; Ir(s) -1.33 -6.95 0.12; Ir(s) 1.37 -7.03 0.05"}, "run_times": ["a search for a fragment's poses with the learned potential PET-MAD (89 atoms): 889 s on 16 vCPUs (Intel Xeon).", "relaxations with a learned potential, and not DFT (89 atoms): 18 s on one shared H100.", "rev-vdW-DF2 relaxation of a slab, 5 runs (80 to 89 atoms): 58 to 271 s each on 16 vCPUs (AMD EPYC, Intel Xeon).", "rev-vdW-DF2 single point on a slab, with a search for lower electronic states, 3 runs (80 to 89 atoms): 29 to 641 s each on 16 vCPUs (AMD EPYC).", "r²SCAN+rVV10 single point on a slab, with a search for lower electronic states, 2 runs (80 to 89 atoms): 177 to 193 s each on 16 vCPUs (AMD EPYC).", "optB88-vdW single point on a slab, with a search for lower electronic states, 2 runs (80 to 89 atoms): 49 to 111 s each on 16 vCPUs (AMD EPYC, Intel Xeon).", "RPBE single point on a slab, with a search for lower electronic states, 2 runs (80 to 89 atoms): 49 to 56 s each on 16 vCPUs (AMD EPYC).", "rev-vdW-DF2 force constants of an adsorbate by finite differences in the DFT code, 2 runs (89 atoms): 424 to 724 s each on 16 vCPUs (AMD EPYC)."]}